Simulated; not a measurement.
{"kind": "a ferroelectric domain wall's energy and its barrier to moving", "material": "InN", "phase": "wurtzite (P6₃mc), whose non-polar parent has flat hexagonal layers. That phase is assumed, and needn't be the stable one, nor switch in practice", "condition": "a bulk crystal strained across its polar axis, by +4% in both directions, with c relaxed, as in a film", "wall": "180° wall on (11-20), the armchair inversion boundary", "method": "Plane-wave PAW DFT at 0 K, with no applied field and no zero-point energy, in our DFT code, whose builds are named with the runs below. The main method is r²SCAN+rVV10, on whose forces the structures were relaxed. The periodic cell has 60 sites and two walls, and is 28 Å long. Its first two vectors are the single domain's, and its third was free, under that domain's own stress, so that the energies are enthalpies. The two domains were joined at a plane and relaxed, from 3 starts. The learned potential PET-MAD then relaxed 15 shaken or shifted copies of one wall, and found no other low form that passed our tests. The step is a climbing elastic band of 7 images, on which one wall moves by 1.84 Å to its next like place, everywhere at once. PET-MAD relaxed 4 starting paths, and DFT 1 of them, with steps that the potential proposed. All that was done again in r²SCAN and PBEsol, each from its own relaxed crystal. The values in LDA and HSE06 are single points on the main method's structures, stretched to each one's own lattice, which tend to agree better than separate relaxations would. Our DFT code's energies are on a 3×3×1 k-mesh through Γ, where the relaxations had it shifted, at a cutoff of 540 eV (510 in HSE06). Its search for lower electronic states was on for each of those points. They began as closed shells, and all of the main method's were also tested with spin. A real wall moves far more easily, by small nuclei and with the help of heat.", "numerical_checks": "In a few early wurtzites and PbTiO₃, VASP's wall energies and barriers on the same structures lay within 3% of these. In 19 walls a search three times as wide changed no energy by over 0.1%, and lowered no barrier by over 3.4 mJ/m² (7%). In short cells of 17 wurtzites and PbTiO₃ the RPA's wall energies lay 3 to 14% over r²SCAN's, and its barriers within 9%. In AgI, CuI and CuBr its energies were 25 to 290% higher, and its barriers up to 41%. In nine fluorites its energies lay within 3%, but for the Pbca wall's, which were about 10 mJ/m² (35 to 71%) lower, and its barriers were up to 54% higher. In longer cells GaN's values moved by under 1%, and the energy and barrier of PbTiO₃'s 90° wall by 1.5 and 11%.", "series": ["The 180° wall on (11-20), the armchair inversion boundary, in bulk InN that is strained across its polar axis, changing the biaxial strain"], "lab_check": "No measured barrier or binding energy was found, nor any directly measured wall energy, so those are unchecked. The main method met five of six marks on walls' structure and gap, which were set beforehand. At GaN's (10-10) wall one domain's Ga layers lie 7.5 pm along c from the other's N layers, against a measured 8 ± 1 (7% less), and the wall expands by 4.7 pm, against 0 ± 4, which is the miss (1.7% of the planes' spacing; Labat et al., doi:10.1021/acsnano.5b03857). That plane is lower than (11-20), as is seen. The gap there is unchanged within 0.4%, where luminescence suggests a fall of 0.55% (arXiv:1607.04036). That met its mark only barely, so small changes of a gap shouldn't be trusted. In GaN with 31% Sc, the steps between facing columns are 2% larger for the metals, and 15% smaller for N, than those imaged in a film that its authors modelled at that share (arXiv:2312.08645).", "doubts": ["Some of these results are doubtful; see the notes after them."], "wall_energy_mJ_per_m2": {"r²SCAN+rVV10": 197.6, "r²SCAN": 184.8, "PBEsol": 180.9, "LDA": 198.5, "HSE06": 181.2}, "barrier_to_one_step_mJ_per_m2": {"r²SCAN+rVV10": 120.0, "r²SCAN": 124.1, "PBEsol": 122.1, "LDA": 128.4, "HSE06": 131.6}, "agreement": "The methods agree on the sign of the wall's energy, and span 9% of the largest value. The methods agree on the sign of the barrier, and span 9% of the largest value.", "frame": "The wall lies in the xy plane, with the domain A above it and B below, and a step moves it upwards, so that B grows. From the non-polar parent, A's cations are shifted against its anions towards +x, and B's towards −x, and at a 90° wall both towards +z as well. A row is a line of atoms along x.", "in_r²SCAN+rVV10": {"single_domain": {"lattice_Å": {"a": 3.679, "c": 5.501}, "tensile_stress_GPa": {"a": 9.0, "c": 0.0}}, "expansion_across_the_wall_pm": 6, "offset_of_A's_cation_lattice_from_B's_along_x_and_y_pm": [58, 0], "rows_across_the_wall": {"columns": "element, height above the wall (Å), shift along x (Å) from the middle of its three anions in the basal plane and the two along c", "rows": ["In -6.4 -0.568", "In -6.4 -0.568", "In -4.6 -0.569", "In -4.6 -0.569", "In -2.8 -0.566", "In -2.8 -0.565", "In -0.9 -0.423", "In -0.9 -0.423", "In 0.9 0.422", "In 0.9 0.423", "In 2.8 0.566", "In 2.8 0.566", "In 4.6 0.569", "In 4.6 0.569", "In 6.4 0.568", "In 6.4 0.568"]}, "bonds_and_charges": {"about": "An ion's neighbours are the counter-ions within 1.27 times the mean of its three shortest bonds.", "in_a_domain": {"In": {"ions_by_number_of_neighbours": {"4": 2}, "shortest_mean_longest_bond_Å": [2.182, 2.195, 2.199], "least_and_most_Bader_charge": [1.54, 1.54]}, "N": {"least_and_most_Bader_charge": [-1.54, -1.54]}}, "within_2.9_Å_of_the_wall": {"In": {"ions_by_number_of_neighbours": {"4": 8}, "shortest_mean_longest_bond_Å": [2.173, 2.195, 2.227], "least_and_most_Bader_charge": [1.54, 1.55]}, "N": {"least_and_most_Bader_charge": [-1.55, -1.54]}}, "the_same_at_the_top_of_the_step": {"In": {"ions_by_number_of_neighbours": {"4": 6}, "shortest_mean_longest_bond_Å": [2.161, 2.211, 2.628], "least_and_most_Bader_charge": [1.52, 1.55]}, "N": {"least_and_most_Bader_charge": [-1.56, -1.54]}}}, "step": {"wall's_area_in_the_cell_Å2": 35.1, "images'_energies_meV": [0, 94, 229, 262, 230, 262, 229, 94, 0], "share_of_the_step's_dipole_by_formal_charges": [0.0, 0.12, 0.25, 0.34, 0.5, 0.66, 0.75, 0.88, 1.0], "furthest_move": "In, by 0.53 Å", "order": "The cell's 2 moving rows go one after another."}}, "in_r²SCAN": {"lattice_Å": {"a": 3.689, "c": 5.527}, "tensile_stress_GPa": {"a": 9.0, "c": 0.0}}, "in_PBEsol": {"lattice_Å": {"a": 3.679, "c": 5.519}, "tensile_stress_GPa": {"a": 8.7, "c": 0.0}}, "band_edges": {"about": "On the k-mesh, with the potentials lined up in the middles of the domains.", "r²SCAN+rVV10": {"gap_of_a_single_domain_eV": 0.134, "gap_of_the_cell_with_walls_eV": 0.046, "shifts_of_its_valence_and_conduction_edges_eV": [0.06, -0.03]}, "HSE06": {"gap_of_a_single_domain_eV": 0.498, "gap_of_the_cell_with_walls_eV": 0.512, "shifts_of_its_valence_and_conduction_edges_eV": [0.0, 0.01]}}, "structure_in_r²SCAN+rVV10": {"about": "The atoms within 5.5 Å of the plane where the domains were joined, in Å.", "cell": [[5.501, 0.0, 0.0], [0.0, 6.373, 0.0], [0.0, 3.186, 27.723]], "atoms": ["In -0.294 2.020 -4.629", "In 2.456 4.141 -4.629", "N 0.274 4.144 -4.627", "N 3.025 2.017 -4.627", "In -0.293 5.206 -2.784", "In 2.458 0.955 -2.784", "N 0.277 0.954 -2.790", "N 3.027 5.207 -2.790", "In -0.264 2.034 -0.964", "In 2.486 4.128 -0.964", "N 0.260 4.143 -0.956", "N 3.010 2.019 -0.956", "In 0.260 5.221 0.972", "In 3.011 0.941 0.972", "N -0.263 0.957 0.964", "N 2.487 5.206 0.964", "In 0.289 2.021 2.792", "In 3.040 4.142 2.792", "N -0.280 4.141 2.798", "N 2.470 2.022 2.798", "In 0.291 5.207 4.637", "In 3.041 0.956 4.637", "N -0.278 0.958 4.635", "N 2.472 5.205 4.635"]}, "notes_on_the_results": {"doubts": ["In r²SCAN+rVV10 the filled and empty levels of one structure lie only 0.05 eV apart, so its charges may not be where they are named.", "In LDA the filled and empty levels of one structure lie only 0.06 eV apart, so its charges may not be where they are named.", "In r²SCAN the filled and empty levels of one structure lie only 0.05 eV apart, so its charges may not be where they are named.", "In PBEsol the filled and empty levels of one structure lie only 0.07 eV apart, so its charges may not be where they are named."]}, "run_times": ["r²SCAN+rVV10 relaxation of the unit cell in our DFT code, with starts or steps proposed by the learned potential PET-MAD, and its Berry phases, 2 runs (4 atoms): 31 to 46 s each on 8 vCPUs (AMD EPYC).", "r²SCAN+rVV10 relaxations and elastic bands of a clean wall in our DFT code, with starts or steps proposed by the learned potential PET-MAD (60 atoms): 313 s on 16 vCPUs (AMD EPYC).", "r²SCAN+rVV10 single points in our DFT code, with a search for lower electronic states (60 atoms): 237 s on 16 vCPUs (AMD EPYC).", "LDA relaxation of the unit cell in our DFT code, with starts or steps proposed by the learned potential PET-MAD (4 atoms): 38 s on 8 vCPUs (AMD EPYC).", "LDA relaxation of the unit cell in our DFT code, with starts or steps proposed by the learned potential PET-MAD, and its Berry phases (4 atoms): 77 s on 8 vCPUs (AMD EPYC).", "LDA single points in our DFT code, with a search for lower electronic states (60 atoms): 45 s on 16 vCPUs (Intel Xeon).", "HSE06 relaxation of the unit cell in our DFT code, with starts or steps proposed by the learned potential PET-MAD, 2 runs (4 atoms): 29 to 51 s each on 8 vCPUs (AMD EPYC).", "HSE06 single points in our DFT code, with a search for lower electronic states (60 atoms): 25 s on one H200.", "r²SCAN relaxation of the unit cell in our DFT code, with starts or steps proposed by the learned potential PET-MAD, and its Berry phases, 2 runs (4 atoms): 30 to 49 s each on 8 vCPUs (AMD EPYC).", "r²SCAN relaxations and elastic bands of a clean wall in our DFT code, with starts or steps proposed by the learned potential PET-MAD (60 atoms): 304 s on 16 vCPUs (AMD EPYC).", "r²SCAN single points in our DFT code, with a search for lower electronic states (60 atoms): 44 s on 16 vCPUs (Intel Xeon).", "PBEsol relaxation of the unit cell in our DFT code, with starts or steps proposed by the learned potential PET-MAD (4 atoms): 35 s on 8 vCPUs (AMD EPYC).", "PBEsol relaxation of the unit cell in our DFT code, with starts or steps proposed by the learned potential PET-MAD, and its Berry phases (4 atoms): 41 s on 8 vCPUs (AMD EPYC).", "PBEsol relaxations and elastic bands of a clean wall in our DFT code, with starts or steps proposed by the learned potential PET-MAD (60 atoms): 285 s on 16 vCPUs (AMD EPYC).", "PBEsol single points in our DFT code, with a search for lower electronic states (60 atoms): 32 s on 16 vCPUs (AMD EPYC)."]}